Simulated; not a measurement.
{"series": "The Σ21 (111) twist boundary in fcc crystals", "what_changes": "the crystal", "about": "These values are gathered from the members' own records, and the series may have further members that aren't given here. A pair of members is compared in the methods that have both. The methods disagree on it if two put it in opposite orders, each by more than any stated margin, and it's otherwise too close to tell if one is within that margin. Signs are counted likewise. A percentage is null where the mean size is within the margin. Agreement between methods doesn't show that they're right.", "quantities": [{"quantity": "the boundary's energy, in J/m²", "methods_and_checks": [{"for": ["Ag", "Al", "Au", "Cu", "Ir", "Rh"], "about": "DFT at 0 K in the DFT code, on the lowest form that a search with potentials found, but for any that was set aside. r²SCAN relaxed it, and PBEsol and RPBE are single points, scaled to their own bulk volumes. The parted faces keep the boundary's repeat, with no larger reconstruction, and may keep part of the boundary. This sort missed its lab check, of clean boundaries in metals. The median of three of our higher-energy boundaries stood for a polycrystal. The energies were measured hot, and ours are at 0 K. Works of separation are unchecked."}, {"for": ["Ni", "Pt"], "about": "DFT at 0 K in the DFT code, on the lowest form that a search with potentials found, but for any that was set aside. The parted faces keep the boundary's repeat, with no larger reconstruction, and may keep part of the boundary. This sort missed its lab check, of clean boundaries in metals. The median of three of our higher-energy boundaries stood for a polycrystal. The energies were measured hot, and ours are at 0 K. Works of separation are unchecked."}], "members": [{"member": "Ag", "r²SCAN": 0.207, "PBEsol": 0.254, "RPBE": 0.168}, {"member": "Al", "r²SCAN": 0.324, "PBEsol": 0.255, "RPBE": 0.229}, {"member": "Au", "r²SCAN": 0.155, "PBEsol": 0.213, "RPBE": 0.135}, {"member": "Cu", "r²SCAN": 0.409, "PBEsol": 0.424, "RPBE": 0.332}, {"member": "Ir", "r²SCAN": 0.913, "PBEsol": 0.95, "RPBE": 0.82}, {"member": "Ni"}, {"member": "Pt"}, {"member": "Rh", "r²SCAN": 0.679, "PBEsol": 0.74, "RPBE": 0.608}]}, {"quantity": "the work of separation, in J/m²", "methods_and_checks": [{"for": ["Ag", "Al", "Au", "Cu", "Ir", "Rh"], "about": "DFT at 0 K in the DFT code, on the lowest form that a search with potentials found, but for any that was set aside. r²SCAN relaxed it, and PBEsol and RPBE are single points, scaled to their own bulk volumes. The parted faces keep the boundary's repeat, with no larger reconstruction, and may keep part of the boundary. This sort missed its lab check, of clean boundaries in metals. The median of three of our higher-energy boundaries stood for a polycrystal. The energies were measured hot, and ours are at 0 K. Works of separation are unchecked."}, {"for": ["Ni", "Pt"], "about": "DFT at 0 K in the DFT code, on the lowest form that a search with potentials found, but for any that was set aside. The parted faces keep the boundary's repeat, with no larger reconstruction, and may keep part of the boundary. This sort missed its lab check, of clean boundaries in metals. The median of three of our higher-energy boundaries stood for a polycrystal. The energies were measured hot, and ours are at 0 K. Works of separation are unchecked."}], "members": [{"member": "Ag", "r²SCAN": 1.64, "PBEsol": 1.78, "RPBE": 0.95}, {"member": "Al", "r²SCAN": 1.52, "PBEsol": 1.67, "RPBE": 1.25}, {"member": "Au", "r²SCAN": 1.62, "PBEsol": 1.8, "RPBE": 0.93}, {"member": "Cu", "r²SCAN": 2.76, "PBEsol": 2.9, "RPBE": 1.93}, {"member": "Ir", "r²SCAN": 4.18, "PBEsol": 4.45, "RPBE": 3.39}, {"member": "Ni"}, {"member": "Pt"}, {"member": "Rh", "r²SCAN": 3.87, "PBEsol": 4.19, "RPBE": 3.06}]}, {"quantity": "the excess volume, in Å³/Å²", "methods_and_checks": [{"for": ["Ag", "Al", "Au", "Cu", "Ir", "Rh"], "about": "DFT at 0 K in the DFT code, on the lowest form that a search with potentials found, but for any that was set aside. r²SCAN relaxed it, and PBEsol and RPBE are single points, scaled to their own bulk volumes. The parted faces keep the boundary's repeat, with no larger reconstruction, and may keep part of the boundary. This sort missed its lab check, of clean boundaries in metals. The median of three of our higher-energy boundaries stood for a polycrystal. The energies were measured hot, and ours are at 0 K. Works of separation are unchecked."}, {"for": ["Ni", "Pt"], "about": "DFT at 0 K in the DFT code, on the lowest form that a search with potentials found, but for any that was set aside. The parted faces keep the boundary's repeat, with no larger reconstruction, and may keep part of the boundary. This sort missed its lab check, of clean boundaries in metals. The median of three of our higher-energy boundaries stood for a polycrystal. The energies were measured hot, and ours are at 0 K. Works of separation are unchecked."}], "members": [{"member": "Ag", "r²SCAN": 0.16}, {"member": "Al", "r²SCAN": 0.17}, {"member": "Au", "r²SCAN": 0.19}, {"member": "Cu", "r²SCAN": 0.12}, {"member": "Ir", "r²SCAN": 0.13}, {"member": "Ni"}, {"member": "Pt"}, {"member": "Rh", "r²SCAN": 0.1}]}]}